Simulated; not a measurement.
{"formula": "Tl2LaYSe4", "space_group": "P2/m", "property": "orbital make-up of the electronic states", "method": {"name": "r²SCAN+rVV10, with Löwdin's projections of the states", "program": "our DFT code", "known_error": "In our tests on 61 crystals, our DFT code and VASP agreed within 0.05 eV on a centre and 1 point on a share nine times in ten, but another choice of orbitals often changes a share by 10 to 60% of itself, and typically moves a centre by 0.1 eV, or by 0.3 for an early metal's d and 0.7 for a metal's p."}, "notes": ["Our DFT code projects the states on free atoms' orbitals, made orthogonal by Löwdin's method, and our own script averages over energy, so counts and shares are approximate.", "A shell's centre is the mean energy of the middle 80% of its filled states, over all its element's atoms, and its marks are the means around their 10% and 90% points. Its count includes its share of the bonds, so a formally empty shell has one too.", "Energies are from the valence-band top, and states are counted down to −12 eV, or −17 for Tl 6s, Tl 6p, La 5d, Y 4d and Se 4p. A shell may have gaps between its marks, so its centre is a mean and needn't be a level. Weight in a distant band can pull a mark far out, and the centre too.", "The shares of the highest filled and the lowest empty state are means over any states that are degenerate with them. Those within 0.3 eV can differ, since a flatter band nearby can outweigh that state.", "The rest of the states lies in shells that aren't named, such as most elements' outer s, or in no orbital, as between the atoms. Most metals' empty p shells aren't projected on, so their neighbours' counts and shares take in part of that weight.", "The d shells of La and Y are wide enough to take in part of the neighbours' states, so their weight in the filled states can be too high.", "The f shell of La is empty in the free atom, so its count is mixed in from other states, and its weight in the filled states depends much on the projection.", "r²SCAN puts the empty f levels of La too low, so their share of the lowest empty states can be too high.", "These states are calculated without spin–orbit coupling, which would split Se 4p and Tl 6p.", "The remaining notes are on the crystal's structure and ground state.", "The gap in r²SCAN+rVV10 is typically 20 to 30% too narrow, by our tests."], "structure": {"cell": {"a": 7.391, "b": 4.261, "c": 8.036, "beta": 107.77}, "sites": [["Tl", "1a", 0, 0, 0], ["Tl", "1e", 0.5, 0.5, 0], ["La", "1f", 0, 0.5, 0.5], ["Y", "1g", 0.5, 0, 0.5], ["Se", "2m", 0.249, 0, 0.7128], ["Se", "2n", 0.2745, 0.5, 0.2918]], "relaxed_in": "r²SCAN+rVV10", "starting_structure": "a calculated one from the Alexandria database"}, "values": {"filled_shells": {"Tl 6s": {"electrons_per_atom": 1.9, "centre_eV": -4.75, "lower_mark_eV": -6.0, "upper_mark_eV": -1.3}, "Tl 6p": {"electrons_per_atom": 0.9, "centre_eV": null, "lower_mark_eV": null, "upper_mark_eV": -1.9}, "La 5d": {"electrons_per_atom": 1.8, "centre_eV": null, "lower_mark_eV": null, "upper_mark_eV": -1.5}, "La 4f": {"electrons_per_atom": 0.2, "centre_eV": -1.69, "lower_mark_eV": -3.0, "upper_mark_eV": -0.9}, "Y 4d": {"electrons_per_atom": 1.7, "centre_eV": null, "lower_mark_eV": null, "upper_mark_eV": -1.5}, "Se 4p": {"electrons_per_atom": 4.6, "centre_eV": -2.39, "lower_mark_eV": -4.1, "upper_mark_eV": -1.3}}, "shares_within_0.3_eV_of_the_valence_band_top_percent": {"Se 4p": 69, "Tl 6s": 21, "La 4f": 5, "Tl 6p": 1, "La 5d": 1, "Y 4d": 1, "the rest": 2}, "shares_within_0.3_eV_of_the_conduction_band_bottom_percent": {"Y 4d": 33, "La 5d": 32, "Se 4p": 11, "Tl 6p": 10, "La 4f": 4, "the rest": 10}, "shares_of_the_highest_filled_state_percent": {"Se 4p": 71, "Tl 6s": 21, "La 4f": 6, "the rest": 2}, "shares_of_the_lowest_empty_state_percent": {"Y 4d": 43, "La 5d": 37, "Se 4p": 10, "the rest": 9}}, "ground_state": {"method": "r²SCAN+rVV10", "program": "our DFT code", "energy_above_hull_meV_per_atom": 9, "magnetic_order": "none"}, "notes_on_the_results": {"notes": ["Part of Tl 6p lies far down, among the s bands, which pull its lower mark down to −12.5 eV, and can pull its centre too, which comes out at −4.49 eV, so neither is given as a value.", "Part of La 5d lies far down, among the s bands, which pull its lower mark down to −11.6 eV, and can pull its centre too, which comes out at −3.46 eV, so neither is given as a value.", "Part of Y 4d lies far down, among the s bands, which pull its lower mark down to −11.3 eV, and can pull its centre too, which comes out at −3.32 eV, so neither is given as a value."]}, "run_times": {"this_property": ["Our DFT code, r²SCAN+rVV10 single point with density of states (8 atoms, 96 k-points, 832-point k-mesh for the density of states): 36 s on 16 vCPUs (Intel Xeon)."]}}